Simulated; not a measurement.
{"fragment": "CHCO", "formula": "C2HO", "face": "Co(0001)", "about": "Part of a network of reactions for the thermal atomic layer deposition of Co on itself. The slab was cut from the crystal at rev-vdW-DF2's lattice (a = 2.478, c = 4.003 Å), and is 6.0 Å thick, with its lowest 50% of atoms held. It's a magnet in rev-vdW-DF2, with up to 1.7 μB on an atom, and the learned potentials that proposed its structures take no spin. In rev-vdW-DF2's tests of this slab with Cl, CO and an adatom, a finer k-mesh than the energies' moved an energy of adsorption by up to 0.02 eV (1.2%), a wider cell (where the site was the same) by 0.01 eV (0.7%), and more held layers by 0.02 eV (0.9%), where the percentages are of those energies' mean size. r²SCAN+rVV10 makes the clean slab a stronger magnet than rev-vdW-DF2 does (1.80 μB an atom against 1.67), and can stand apart on it: counted from CH₄ and H₂, it puts a C atom 0.67 eV higher, against at most 0.13 on the pure metals without spin.", "method": "Plane-wave PAW DFT. rev-vdW-DF2 made the structures and vibrations, from starts that learned potentials proposed, and r²SCAN+rVV10, optB88-vdW and RPBE are single points on those structures. optB88-vdW is close kin to rev-vdW-DF2, so their agreement shows little, and RPBE has no dispersion, so it binds large fragments too weakly. A star marks what is adsorbed. Each fragment is alone in its cell on a clean face, where a film that grows is crowded and rough. Energies are electronic, with no zero-point energy unless they say so. The slab is Co64, with its lowest 32 atoms held, in a cell of 0.85 nm² by 22.5 Å, with a dipole correction. Its k-mesh is 2×2 shifted for structures and 3×3 shifted for energies, which are extrapolated from a Gaussian smearing of 0.2 eV. Each energy had a search for lower electronic states. rev-vdW-DF2's also tested for a magnet, and the other methods have spin only where it found one. Free molecules and solids were relaxed in rev-vdW-DF2 too, in cells and meshes of their own, and each method has one cutoff for them and the slab. Atoms count as bonded within 1.22 times the sum of their covalent radii plus 0.1 Å, and hollows of different stacking aren't told apart. Wavenumbers are with the slab held still, so by the reduced mass the stretch of a bond to one of its atoms is too low, by up to about half where that atom is much the lighter.", "search": "The learned potential PET-MAD relaxed 112 starts, which were made by docking it at random sites. It then tried 64 changes to the lowest. Another learned potential relaxed 144 more starts. DFT relaxed 2 of the proposed structures.", "known_errors": ["Against 9 binding energies of H, O and small molecules on Ru, Rh and Ir, derived from measurements, the mean absolute error was 0.33 eV (29% of the mean size) in rev-vdW-DF2, 0.49 (43%) in r²SCAN+rVV10, 0.33 (29%) in optB88-vdW and 0.29 (25%) in RPBE. In rev-vdW-DF2, all of them were too strong. RPBE's error is mostly that of NH₃ and two alkanes, which it binds too weakly or not at all. In rev-vdW-DF2, 7 differences between them of over 0.2 eV (0.61 on average) were 25% off, and 100% had the right sign. So rev-vdW-DF2 missed our pass mark (0.2 eV and 25%, with differences under 50% off and 85% right in sign). Trends between faces are barely tested. No measured case had a halogen, a precursor or a large ligand, or was on Mo or a compound.", "A random 75 early fragments were searched again, about three times as hard and from another seed. In rev-vdW-DF2 that found a state over 0.1 eV lower (3% of a mean formation energy) in 6 of them, by at most 0.8 eV. The larger ones among them had had about 50 to 65 starts on PET-MAD, where later ones have 112."], "first_starts_that_became_something_else_on_PET-MAD": {"CHC* + O*": 2}, "formation_energy_eV": {"reaction": "2 CH4(g) + H2O(g) → CHCO* + 4.5 H2(g)", "rev-vdW-DF2": 2.45, "r²SCAN+rVV10": 2.86, "optB88-vdW": 2.49, "RPBE": 3.52, "range": "1.07 eV, 38% of their mean size (0.41 eV without RPBE)", "signs": "agree"}, "in_rev-vdW-DF2": {"bonded": "C to 3 Co (×2); O to 1 Co", "bonds_to_the_slab_Å": {"C1–Co(s)": [1.99, 2.06, 2.06], "C3–Co(s)": [2.02, 2.04, 2.04], "O4–Co(s)": [2.09]}, "own_bonds_Å": {"C1–H2": 1.1, "C1–C3": 1.4, "C3–O4": 1.26}, "bader_charge_e": -0.89, "bader_charges_e": {"C1": -0.41, "H2": 0.1, "C3": 0.44, "O4": -1.02}, "work_function_eV": {"clean": 5.21, "with_it": 5.18}, "d_band_centre_of_the_bonded_atoms_when_clean_eV": -1.39, "moment_of_the_cell_μB": {"clean": 106.89, "with_it": 105.22}, "largest_move_of_a_slab_atom_Å": 0.09, "wavenumbers_cm-1": "131 197 235 272 333 389 553 709 921 969 1512 3001", "poses_and_their_eV_above_it_on_the_structures_mesh": [["C to 3 Co (×2); O to 1 Co", 0.0], ["C to 3 Co (×2); O to 1 Co", 0.05]], "structure_Å": "C1 0.00 0.00 1.47; H2 -0.45 0.26 2.43; C3 1.21 -0.70 1.44; O4 2.13 -1.23 2.12; Co(s) 1.26 0.78 0.04; Co(s) -1.22 0.70 0.05; Co(s) -0.05 -1.49 0.04; Co(s) 2.51 -1.45 0.08"}, "run_times": ["a search for a fragment's poses with the learned potential PET-MAD (68 atoms): 245 s on 16 vCPUs (AMD EPYC).", "relaxations with a learned potential, and not DFT (68 atoms): 15 s on one shared H100.", "rev-vdW-DF2 relaxation of a slab, 3 runs (64 to 68 atoms): 82 to 369 s each on 16 vCPUs (AMD EPYC, Intel Xeon).", "rev-vdW-DF2 single point on a slab, with a search for lower electronic states, 3 runs (64 to 68 atoms): 138 to 302 s each on 16 vCPUs (AMD EPYC, Intel Xeon).", "r²SCAN+rVV10 single point on a slab, with a search for lower electronic states, 2 runs (64 to 68 atoms): 241 to 259 s each on 16 vCPUs (AMD EPYC).", "optB88-vdW single point on a slab, with a search for lower electronic states, 2 runs (64 to 68 atoms): 192 to 277 s each on 16 vCPUs (AMD EPYC, Intel Xeon).", "RPBE single point on a slab, with a search for lower electronic states, 2 runs (64 to 68 atoms): 113 to 124 s each on 16 vCPUs (AMD EPYC).", "rev-vdW-DF2 force constants of an adsorbate by finite differences in the DFT code (68 atoms): 402 s on 16 vCPUs (AMD EPYC)."]}